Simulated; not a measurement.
{"formula": "Bi2Ge2Te5", "space_group": "R3m", "property": "Seebeck coefficient against doping and temperature", "of": {"carriers": "electrons"}, "method": {"name": "Boltzmann equation at a constant relaxation time, on r²SCAN's bands with spin–orbit coupling and without rVV10", "program": "The DFT code and BoltzTraP2 26.3.1", "known_error": "In our tests on six undoped semimetals at 300 K, it had the wrong sign in four, and missed the measured coefficients by 9 to 177 μV/K. In later tests with the DFT code on ScAs and WSi₂, whose bands overlap by over 1 eV, it had the right signs, and missed their small coefficients by up to 7 μV/K. In our tests on 18 doped crystals with gaps under 1 eV in r²SCAN, it missed 76 measured coefficients by 24 μV/K in the median, and nine in ten by under 100. Our checks add no k-points between the lines that a note describes, so a value can occasionally be off by several times what they show, above all where many bands cross near an edge, as in a supercell."}, "notes": ["Each mass is that of one parabolic band with as many electrons and the same conductivity or Seebeck coefficient. Those are of the electrons alone, and count the undoped crystal's own among them.", "The values without an axis are for grains of all orientations side by side.", "While one sign of carrier conducts, the coefficient depends on how the relaxation time changes with energy, and not on its length. The second set of values has scattering in proportion to the density of states, which in doped crystals missed measurements by more, nearly always falling short, and sometimes had the wrong sign. Among undoped semimetals it had the measured sign in CoSi, NbP, NbAs, TaAs and ScAs, but on r²SCAN's bands not in Fe₂VAl.", "Doping only moves the Fermi level in the static crystal's bands, which is crude at 10²¹ per cm³. Phonon drag and polarons are left out, and whether the crystal can be so doped or so heated isn't calculated.", "The remaining notes are on the crystal's structure and ground state.", "Without spin–orbit coupling, the gap in r²SCAN+rVV10 of a compound of Pb, Bi or Po can be far wider than the real one, as it is in PbTe and Bi₂Te₃.", "With spin–orbit coupling a gap in r²SCAN+rVV10 is usually too narrow, so it needn't be nearer the real one than the gap without."], "caution": "Some of these results are doubtful; see the notes after them.", "structure": {"cell": {"a": 4.264, "c": 54.364}, "sites": [["Bi", "3a", 0, 0, 0], ["Bi", "3a", 0, 0, 0.4108], ["Ge", "3a", 0, 0, 0.1944], ["Ge", "3a", 0, 0, 0.5936], ["Te", "3a", 0, 0, 0.1099], ["Te", "3a", 0, 0, 0.2999], ["Te", "3a", 0, 0, 0.5025], ["Te", "3a", 0, 0, 0.7045], ["Te", "3a", 0, 0, 0.9013]], "relaxed_in": "r²SCAN+rVV10", "starting_structure": "a calculated one from the Alexandria database"}, "values": {"net_doping_per_cm3": [1e+18, 1e+19, 1e+20, 1e+21], "seebeck_coefficient_microvolt_per_K": {"300 K": [42, 31, -79, -53], "600 K": [-5, -10, -68, -89], "900 K": [-28, -31, -61, -102]}, "seebeck_coefficient_with_scattering_by_density_of_states_microvolt_per_K": {"300 K": [64, 66, 27, -12], "600 K": [47, 48, 49, -23], "900 K": [36, 36, 39, -9]}, "seebeck_coefficient_by_axis_microvolt_per_K": {"a": {"300 K": [45, 35, -76, -57], "600 K": [-2, -7, -63, -92], "900 K": [-30, -32, -61, -105]}, "c": {"300 K": [2, -9, -113, -31], "600 K": [-37, -46, -112, -63], "900 K": [-13, -18, -60, -81]}}, "conductivity_over_relaxation_time_1e18_per_ohm_m_s": {"300 K": [4.9, 4.7, 5.4, 34], "600 K": [8.2, 8.1, 8.6, 31], "900 K": [11, 11, 12, 29]}, "conductivity_over_relaxation_time_by_axis_1e18_per_ohm_m_s": {"a": {"300 K": [6.8, 6.5, 7.4, 44], "600 K": [11, 11, 12, 41], "900 K": [15, 15, 16, 38]}, "c": {"300 K": [1.2, 1.2, 1.6, 14], "600 K": [2.1, 2.1, 2.6, 11], "900 K": [3.5, 3.5, 3.7, 9.4]}}, "undoped_seebeck_coefficient_microvolt_per_K": {"300 K": 43, "600 K": -4, "900 K": -28}, "undoped_seebeck_coefficient_with_scattering_by_density_of_states_microvolt_per_K": {"300 K": 63, "600 K": 47, "900 K": 36}, "undoped_seebeck_coefficient_by_axis_microvolt_per_K": {"a": {"300 K": 46, "600 K": -1, "900 K": -29}, "c": {"300 K": 3, "600 K": -36, "900 K": -13}}, "undoped_conductivity_over_relaxation_time_1e18_per_ohm_m_s": {"300 K": 5.0, "600 K": 8.2, "900 K": 11}, "undoped_conductivity_over_relaxation_time_by_axis_1e18_per_ohm_m_s": {"a": {"300 K": 6.9, "600 K": 11, "900 K": 15}, "c": {"300 K": 1.2, "600 K": 2.1, "900 K": 3.5}}, "undoped_carriers_of_each_sign_per_cm3": {"300 K": 2.5e+19, "600 K": 6.7e+19, "900 K": 1.3e+20}, "fermi_level_above_the_conduction_band_bottom_eV": {"300 K": [0.0, 0.0, 0.05, 0.21], "600 K": [-0.02, -0.01, 0.03, 0.2], "900 K": [-0.04, -0.04, 0.0, 0.17]}, "conductivity_mass_in_electron_masses": {"300 K": [0.59, 0.6, 0.65, 0.83], "600 K": [0.71, 0.71, 0.72, 0.91], "900 K": [0.84, 0.84, 0.85, 1.0]}, "seebeck_mass_in_electron_masses": {"300 K": [1.1, 1.2, 1.3, 1.8], "600 K": [1.5, 1.5, 1.5, 1.6], "900 K": [1.5, 1.5, 1.5, 1.5]}, "highest_power_factor_over_relaxation_time_1e10_W_per_m_K2_s": {"300 K": 12, "600 K": 26, "900 K": 30}, "doping_at_that_power_factor_per_cm3": {"300 K": 4e+20, "600 K": 7e+20, "900 K": 9e+20}, "seebeck_coefficient_at_that_power_factor_microvolt_per_K": {"300 K": -84, "600 K": -105, "900 K": -107}, "with_a_coefficient_of_at_least_100_microvolt_per_K": {"highest_power_factor_over_relaxation_time_1e10_W_per_m_K2_s": {"300 K": 11}, "doping_at_that_power_factor_per_cm3": {"300 K": 2e+20}, "seebeck_coefficient_at_that_power_factor_microvolt_per_K": {"300 K": -100}}, "overlap_of_these_bands_eV": 0.05}, "ground_state": {"method": "r²SCAN+rVV10", "program": "dft", "energy_above_hull_meV_per_atom": 48, "magnetic_order": "none"}, "notes_on_the_results": {"notes": ["The undoped crystal's own electrons and holes change the coefficient by 10 μV/K or more up to 10²⁰ per cm³ at 300 K, up to 10²⁰ at 600 K and up to 10²¹ at 900 K, and the second set's often at heavier doping and lower temperature too. Those values, of which some even have their sign reversed, hang on the overlap, and on giving electrons and holes the same relaxation time. r²SCAN can close a real gap. HSE06 gives these bands no gap.", "The bands have an overlap of 0.05 eV, against a gap of 0.39 eV without spin–orbit coupling. A narrow gap or an overlap can change much with the method, and these results with it.", "The sums count the calculated bands' states within 1.2 eV of the band edges, with BoltzTraP2's limit on the Fermi function's argument (fd._FD_XMAX) set to 60. For the second set, our script finds the mean squared velocity at each energy in bins of 0.005 meV, on up to eight randomly shifted k-meshes.", "BoltzTraP2 interpolated the bands from 2,432 k-points that symmetry leaves distinct, and misses further points near the edges by about 1 meV. The crystal's lattice planes lie up to 18.1 Å apart, so each k-point near a band edge was put on a line of 16 across the zone, at right angles to those planes. As a check, the sums were repeated with lines of half as many, and with a Fourier series that is smoother from one line to the next, and on a coarser mesh of the interpolated bands, each time with other random shifts. That changes the given tables of Seebeck coefficients and conductivities by 3% or less, with a coefficient's size taken as at least 86 μV/K and at most 500.", "The undoped values hang on the overlap, and the coefficient above all on the assumption that electrons and holes have the same relaxation time. At 600 and 900 K the two sets disagree even in its sign, so the bands alone don't settle it.", "The highest power factor is sought among the dopings of 10¹⁷ to 10²¹ per cm³ that give the coefficient the carriers' own sign, and leave the Fermi level within 0.5 eV of the overlap. At 300 K its coefficient is under 100 μV/K in size, so the carriers' own conduction of heat would leave a poor thermoelectric.", "The remaining notes are on the crystal's structure and ground state.", "Another structure of this formula, one from the Materials Project in space group P-3m1, lies 12 meV per atom below the crystal."]}, "run_times": {"this_property": ["r²SCAN single point, 2 runs (9 atoms): 9 s (49 k-points) and 14 s (169 k-points) on 4 vCPUs (AMD EPYC).", "r²SCAN single point with band energies, 4 runs (9 atoms, 100 k-points): from 13 s (bands at 12 k-points) to 28 s (bands at 57 k-points) on 4 vCPUs (AMD EPYC), summing to 92 s.", "r²SCAN+SOC single point with band energies, 13 runs (9 atoms, 100 k-points): from 18 s (bands at 21 k-points) to 5.2 min (bands at 223 k-points) on 16 vCPUs, summing to 33 min.", "BoltzTraP2, band interpolation and Boltzmann transport, 4 runs (9 atoms, 16 bands): from 67 s (1,224 irreducible k-points) to 2.7 min (2,432 irreducible k-points) on 4 vCPUs (AMD EPYC), summing to 7.8 min.", "Together these used 9.3 vCPU-hours."]}}